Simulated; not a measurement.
{"formula": "GaTaVO6", "space_group": "P4_2nm", "property": "effective masses", "method": {"name": "r²SCAN+U without spin–orbit coupling or phonons, as the bare bands' conductivity masses, averaged over each edge's carriers at 300 K", "program": "The DFT code and BoltzTraP2 26.3.1"}, "notes": ["A carrier's mass is the harmonic mean over directions.", "The distance to the next band is the least at one k-point, among the states within 0.1 eV of the edge.", "Spin–orbit coupling on its heavy atoms can change the masses markedly.", "The moments are held in their order, which a real crystal may have lost at 300 K. Another order, even of nearly the same energy, can halve or double a heavy mass.", "These masses can depend strongly on the U, and with the same U two codes differed by a quarter in one of our tests. Real carriers in such a crystal may hop as small polarons, which are left out.", "The remaining notes are on the crystal's structure and ground state.", "r²SCAN+U can choose the wrong magnetic order, or give one to a crystal that really has none.", "A U can give moments to a compound with one d electron that really has none, as it does the metal SrVO₃, and VO₂, whose ions really pair."], "caution": "Some of these results are doubtful; see the notes after them.", "values": {"electron_mass_mₑ": 14, "electron_masses_by_direction_mₑ": {"in the ab plane": 10, "along c": 46}, "electron_density_of_states_mass_mₑ": 21, "effective_density_of_conduction_states_at_300_K_per_cm3": 2.4e+21, "conduction_bottom_at": "R", "distance_to_the_next_conduction_band_of_its_spin_eV": 0.09, "hole_mass_mₑ": 9.7, "hole_masses_by_direction_mₑ": {"in the ab plane": 9.3, "along c": 10}, "hole_density_of_states_mass_mₑ": 13, "effective_density_of_valence_states_at_300_K_per_cm3": 1.2e+21, "valence_top_at": "R", "distance_to_the_next_valence_band_of_its_spin_eV": 0.56}, "structure": {"cell": {"a": 4.572, "c": 9.018}, "sites": [["Ga", "2a", 0, 0, 0], ["Ta", "2a", 0, 0, 0.3376], ["V", "2a", 0, 0, 0.6691], ["O", "4c", 0.1942, 0.1942, 0.8315], ["O", "4c", 0.1977, 0.1977, 0.5008], ["O", "4c", 0.2057, 0.2057, 0.1681]], "relaxed_in": "r²SCAN+U (U = 1 eV on V)", "starting_structure": "a calculated one from the Alexandria database"}, "ground_state": {"method": "r²SCAN+U", "program": "dft", "energy_above_hull_meV_per_atom": 23, "magnetic_order": "antiferromagnetic"}, "notes_on_the_results": {"notes": ["The gap of these bands, 1.57 eV, is well under HSE06's, 3.19, but HSE06 can overstate the gaps of such compounds, so either may be the nearer."], "on_the_method": {"known_error": "We have no test on magnets or on bands as narrow as its electrons' and holes', whose masses depend strongly on the functional and the U, and whose real carriers often hop as small polarons."}}, "run_times": {"this_property": ["r²SCAN+U single point with band energies, 5 runs (18 atoms, 192 k-points, spin-polarised): from 17 s (bands at 1 k-point) to 71 s (bands at 320 k-points) on 16 vCPUs (AMD EPYC), summing to 3.9 min.", "BoltzTraP2, band interpolation and Boltzmann transport (18 atoms, 8 bands, 310 irreducible k-points): 6 s on 4 vCPUs (Intel Xeon).", "Together these used 62 vCPU-minutes."]}}